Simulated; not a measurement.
{"formula": "Sc5CSe4", "space_group": "I4/m", "property": "electric field gradients and quadrupole couplings", "method": {"name": "r²SCAN", "program": "dft", "known_error": "In our tests on 74 crystals, none a known magnet or with a U, 83 quadrupole couplings lay typically 10% from the measured ones, but small ones can be far off, and in four salts with nearly degenerate d orbitals Fe's Mössbauer splittings were mostly 1.6 to 3 times too large."}, "notes": ["The gradients are for atoms at rest. Vzz is the tensor's principal value of largest size. A coupling is the size of eQVzz/h, for the isotope's tabulated quadrupole moment Q (Stone, IAEA, INDC(NDS)-0833, 2021). A site's number counts its element's sites in the structure's order.", "The gradients are those of the magnetic state, whose order, uneven filling of the orbitals or slight distortion can give a site a gradient or an asymmetry that the structure's symmetry forbids. Where it makes a site's atoms differ, the largest is given. An NQR line leaves out the hyperfine field of that order, which would split it."], "caution": "Some of these results are doubtful; see the notes after them.", "values": {"sites": {"Sc1": {"Vzz_1e21_V_per_m2": -1.85, "asymmetry": 0.0, "Vzz_axis": "along c (towards a neighbouring C)", "isotope": "45Sc", "quadrupole_coupling_size_MHz": 9.83, "highest_NQR_line_MHz": 2.11}, "Sc2": {"Vzz_1e21_V_per_m2": -2.46, "asymmetry": 0.03, "Vzz_axis": "at right angles to c (towards a neighbouring C)", "isotope": "45Sc", "quadrupole_coupling_size_MHz": 13.1, "highest_NQR_line_MHz": 2.8}, "C": {"Vzz_1e21_V_per_m2": 2.05, "asymmetry": 0.0}, "Se": {"Vzz_1e21_V_per_m2": 2.99, "asymmetry": 0.23}}}, "structure": {"cell": {"a": 8.472, "c": 5.314}, "sites": [["Sc", "2a", 0, 0, 0], ["Sc", "8h", 0.248, 0.4133, 0], ["C", "2b", 0, 0, 0.5], ["Se", "8h", 0.0941, 0.6955, 0]], "relaxed_in": "r²SCAN", "starting_structure": "a calculated one from the Open Quantum Materials Database"}, "ground_state": {"method": "r²SCAN", "program": "dft", "energy_above_hull_meV_per_atom": 30, "magnetic_order": "ferromagnetic", "kind_of_order_is_decided_in_this_method": false}, "notes_on_the_results": {"notes": ["At C and Se, a coarser mesh of k-points may change the gradient by up to a quarter, or by 0.04 × 10²¹ V/m² where it is small.", "The remaining notes are on the crystal's structure and ground state.", "The magnetic order is undecided, since the lowest states are too close to rank with confidence. DFT often gives a metal weak moments that the real one lacks, so this one's may not be real."]}, "run_times": {"this_property": ["r²SCAN single point with electric field gradients, 2 runs (10 atoms, spin-polarised): 57 s (1,215 k-points) and 87 s (2,048 k-points) on 16 vCPUs (AMD EPYC)."]}}